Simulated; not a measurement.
{"formula": "Mn2O3", "space_group": "Ibca", "property": "relaxed structure and ground state", "method": {"name": "LDA", "program": "dft", "in_general": "The crystal is relaxed with density functional theory in a plane-wave PAW code, using LDA, the local density approximation, with spin. DFT starts from a learned potential's guess (PET-MAD or PET-OMat) where that lies near the starting structure, and from the starting structure too where the guess goes far. A few collinear magnetic orders are tried wherever a moment survives, and the relaxation keeps the starting symmetry unless such an order lowers it. All this is at 0 K, for perfectly ordered crystals, without zero-point energy, spin–orbit coupling, a Hubbard U or long-range dispersion forces.", "caveats": ["The ground state's runs didn't search the filling of the open d or f shell, so a state of lower energy, perhaps with a gap, may have been missed.", "Its PAW files were made for PBE, and in tests two programs' LDA formation energies typically differed by 0.01 eV per atom, and by 0.02 in oxides."]}, "values": {"volume_Å3_per_atom": 9.55, "density_g_per_cm3": 5.49, "formation_energy_eV_per_atom": -1.773, "band_gap_eV": 0.0, "magnetic_order": "ferrimagnetic", "net_spin_moment_μB_per_formula_unit": 1.0, "largest_atomic_spin_moment_μB": 3.05}, "structure": {"cell": {"a": 9.084, "b": 9.131, "c": 9.208}, "sites": [["Mn", "8a", 0, 0, 0], ["Mn", "8c", 0.2163, 0, 0.25], ["Mn", "8d", 0.25, 0.2173, 0], ["Mn", "8e", 0, 0.25, 0.2806], ["O", "16f", 0.0781, 0.1243, 0.1426], ["O", "16f", 0.1278, 0.1457, 0.4164], ["O", "16f", 0.1445, 0.0789, 0.8781]], "relaxed_in": "LDA", "starting_structure": "a measured one from the Crystallography Open Database", "before_relaxation": {"space_group": "Pbca", "cell": {"a": 9.405, "b": 9.423, "c": 9.416}, "sites": [["Mn", "4a", 0, 0, 0], ["Mn", "4b", 0, 0, 0.5], ["Mn", "8c", 0.0059, 0.2475, 0.2152], ["Mn", "8c", 0.2147, 0.0013, 0.753], ["Mn", "8c", 0.2456, 0.7149, 0.0046], ["O", "8c", 0.0805, 0.6276, 0.1492], ["O", "8c", 0.0851, 0.1299, 0.8557], ["O", "8c", 0.1241, 0.6469, 0.4196], ["O", "8c", 0.1343, 0.1471, 0.5869], ["O", "8c", 0.1443, 0.5824, 0.8745], ["O", "8c", 0.1503, 0.0847, 0.133]]}}, "measured": ["Measured at an unlisted temperature, in space group Pbca: a = 9.405 Å, b = 9.423 Å and c = 9.416 Å (Geller, Acta Crystallographica B, 1971; COD 9007520). The relaxed volume is 8.5% smaller. The relaxed crystal is more symmetric than the measured one: its cell's shape differs by strains of up to 0.7%, and its atoms are displaced by up to 0.13 Å. The measured crystal has twice as many atoms in its primitive cell."], "notes_on_the_results": {"notes": ["Relaxed Mn₂O₃: space group Ibca, 40 atoms in the primitive cell, 9.55 Å³ per atom, 5.49 g/cm³", "The crystal began in space group Pbca with 80 atoms in the primitive cell, and ended within 0.03 Å of this higher symmetry.", "Neighbours: Mn1 has 6 O (2 at 1.87, 2 at 1.88 and 2 at 1.93 Å) [MnO₆ octahedron, angles 85 to 95°]. Mn2 has 6 O (2 at 1.87, 2 at 1.96 and 2 at 2.18 Å). Mn3 and Mn4 have 6 O (4 at 1.84 to 1.95 and 2 at 2.21 to 2.23 Å). O1 and O3 have 4 Mn (3 at 1.85 to 1.96 and 1 at 2.21 to 2.23 Å). O2 has 4 Mn at 1.84 to 2.18 Å. The shortest Mn–Mn distance is 3.02 Å.", "Formation energy: −1.773 eV per atom, from α-Mn (space group I-43m) and O₂ molecules.", "Magnetism: ferrimagnetic, with a net moment of 1.00 μB per formula unit (μ₀M = 0.244 T). Spins are opposed in all of the Mn1–Mn2 pairs at 3.03 Å and in all of the Mn1–Mn4 pairs at 3.05 Å. The moments within atomic spheres, whose radii are about 0.4 of each atom's shortest bond and so grow with it, are Mn1 −1.74, Mn2 3.05, Mn3 −2.80, Mn4 2.99, O3 0.04, O2 0.04 μB.", "This is the lowest state found from 87 collinear starts. On the structure relaxed from parallel spins, rougher runs with fewer k-points give the states these energies in meV per Mn, by the share of Mn–Mn pairs that are opposed: this order (2/3 at 3.03 Å, 2/3 at 3.48 Å, none at 4.59 Å and none at 4.63 Å), −87; 7/12 at 3.03 Å, 5/8 at 3.48 Å, 1/12 at 4.59 Å and 1/12 at 4.63 Å, −84; 2/3 at 3.03 Å, 2/3 at 3.48 Å, 1/6 at 4.59 Å and 1/6 at 4.63 Å, −83; 7/12 at 3.03 Å, 5/8 at 3.48 Å, 1/12 at 4.59 Å and 1/4 at 4.63 Å, −82; all at 3.03 Å, half at 3.48 Å, none at 4.59 Å and none at 4.63 Å, −26; parallel, 0. With each relaxed and with the full k-points, this state lies 98 meV per Mn below parallel spins. The list leaves out further states, from −81 up.", "Band gap (LDA): none, as the valence and conduction bands overlap, by at least 0.12 eV. The density of states at the Fermi level, averaged over about 0.1 eV, is 0.27 per eV per atom. Its spin polarisation is 96%, in favour of the majority spin. It is a half-metal: the minority spin has a gap of 0.55 eV, with the Fermi level 0.45 eV above the gap's lower edge."]}, "run_times": {"this_calculation": ["The learned potential PET-OMat, first guess at the structure, which DFT may not use (80 atoms): 12 s on 4 vCPUs (Intel Xeon).", "LDA single point, 89 runs (spin-polarised): from 12 s (80 atoms, 3×3×3 k-mesh, light settings) to 6.2 min (80 atoms, 32 k-points, light settings) on 16 vCPUs, summing to 1.9 h.", "LDA single point (80 atoms, 32 k-points, light settings): 2.4 min on 4 vCPUs (Intel Xeon).", "LDA relaxation, 16 runs (80 atoms, spin-polarised): from 56 s (128 k-points, 2 steps) to 9.4 min (54 k-points, 8 steps) on 16 vCPUs, summing to 50 min.", "LDA single point with band energies, 5 runs (40 atoms, 256 k-points, spin-polarised): from 36 s (bands at 25 k-points) to 2.0 min (bands at 62 k-points) on 16 vCPUs, summing to 5.8 min.", "Together these used 46 vCPU-hours."]}}